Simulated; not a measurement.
{"formula": "Y5BiP6", "space_group": "C2/m", "property": "orbital make-up of the electronic states", "method": {"name": "r²SCAN, with Löwdin's projections of the states", "program": "our DFT code", "known_error": "In our tests on 61 crystals, our DFT code and VASP agreed within 0.05 eV on a centre and 1 point on a share nine times in ten, but another choice of orbitals often changes a share by 10 to 60% of itself, and typically moves a centre by 0.1 eV, or by 0.3 for an early metal's d and 0.7 for a metal's p."}, "notes": ["Our DFT code projects the states on free atoms' orbitals, made orthogonal by Löwdin's method, and our own script averages over energy, so counts and shares are approximate.", "A shell's centre is the mean energy of the middle 80% of its filled states, over all its element's atoms, and its marks are the means around their 10% and 90% points. Its count includes its share of the bonds, so a formally empty shell has one too.", "Energies are from the valence-band top, and states are counted down to −17 eV. A shell may have gaps between its marks, so its centre is a mean and needn't be a level. Weight in a distant band can pull a mark far out, and the centre too.", "The shares of the highest filled and the lowest empty state are means over any states that are degenerate with them. Those within 0.3 eV can differ, since a flatter band nearby can outweigh that state.", "The rest of the states lies in shells that aren't named, such as most elements' outer s, or in no orbital, as between the atoms. Most metals' empty p shells aren't projected on, so their neighbours' counts and shares take in part of that weight.", "The d shell of Y is wide enough to take in part of the neighbours' states, so its weight in the filled states can be too high.", "These states are calculated without spin–orbit coupling, which would split Bi 6p.", "The remaining notes are on the crystal's structure and ground state.", "Without spin–orbit coupling, the gap in r²SCAN of a compound of Pb, Bi or Po can be far wider than the real one, as it is in PbTe and Bi₂Te₃."], "structure": {"cell": {"a": 7.006, "b": 12.138, "c": 7.002, "beta": 109.48}, "sites": [["Y", "2a", 0, 0, 0], ["Y", "4g", 0, 0.3345, 0], ["Y", "4h", 0, 0.1674, 0.5], ["Bi", "2d", 0, 0.5, 0.5], ["P", "4i", 0.246, 0, 0.7542], ["P", "8j", 0.2465, 0.1693, 0.2475]], "relaxed_in": "r²SCAN", "starting_structure": "a calculated one from the Alexandria database"}, "values": {"filled_shells": {"Y 4d": {"electrons_per_atom": 1.9, "centre_eV": null, "lower_mark_eV": null, "upper_mark_eV": -1.1}, "Bi 6s": {"electrons_per_atom": 1.9, "centre_eV": -10.3, "lower_mark_eV": -12.4, "upper_mark_eV": -2.0}, "Bi 6p": {"electrons_per_atom": 2.3, "centre_eV": null, "lower_mark_eV": null, "upper_mark_eV": -2.6}, "P 3p": {"electrons_per_atom": 4.0, "centre_eV": -2.18, "lower_mark_eV": -3.9, "upper_mark_eV": -0.9}}, "shares_within_0.3_eV_of_the_valence_band_top_percent": {"P 3p": 87, "Y 4d": 8, "Bi 6p": 2, "the rest": 3}, "shares_within_0.3_eV_of_the_conduction_band_bottom_percent": {"Y 4d": 86, "P 3p": 8, "the rest": 6}, "shares_of_the_highest_filled_state_percent": {"P 3p": 94, "Bi 6p": 2, "Y 4d": 1, "the rest": 2}, "shares_of_the_lowest_empty_state_percent": {"Y 4d": 92, "P 3p": 2, "the rest": 6}}, "ground_state": {"method": "r²SCAN", "program": "our DFT code", "energy_above_hull_meV_per_atom": 68, "magnetic_order": "none"}, "notes_on_the_results": {"notes": ["Part of Y 4d lies far down, among the s bands, which pull its lower mark down to −9.3 eV, and can pull its centre too, which comes out at −2.96 eV, so neither is given as a value.", "Part of Bi 6p lies far down, among the s bands, which pull its lower mark down to −9.9 eV, and can pull its centre too, which comes out at −4.53 eV, so neither is given as a value."]}, "run_times": {"this_property": ["Our DFT code, r²SCAN single point with density of states (12 atoms, 6×6×6 k-mesh, 900-point k-mesh for the density of states): 47 s on 16 vCPUs (Intel Xeon)."]}}